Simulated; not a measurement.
{"formula": "VRu3", "space_group": "Pmm2", "property": "plasma frequency and Fermi velocity", "method": {"name": "r²SCAN", "program": "The DFT code and BoltzTraP2 26.3.1", "known_error": "In our tests on 28 metals, its plasma frequencies missed the measured ones by 13% in the median and were mostly too high, most of all in the magnets Fe and FeSn, at 1.7 and 2.6 times the measured."}, "notes": ["BoltzTraP2 interpolated the bands from 594 irreducible k-points. The sums over the Fermi surface are at 300 K, without spin–orbit coupling. The plasma frequency is Drude's, unscreened. All electrons are taken to have one mean free path λ, which isn't calculated. Correlations that make electrons heavier are left out."], "caution": "The crystal's structure or ground state is in some doubt; see the notes after the results.", "values": {"plasma_frequency_eV": 5.44, "rms_fermi_velocity_1e5_m_per_s": 4.22, "resistivity_times_mean_free_path_1e-16_ohm_m2": 7.84, "lowest_plasma_frequency_eV": 4.66, "highest_plasma_frequency_eV": 6.3, "resistivity_times_mean_free_path_along_best_axis_1e-16_ohm_m2": 5.74, "resistivity_times_mean_free_path_along_worst_axis_1e-16_ohm_m2": 10.6}, "structure": {"cell": {"a": 2.755, "b": 4.239, "c": 4.603}, "sites": [["V", "1a", 0, 0, 0], ["Ru", "1b", 0, 0.5, 0.3576], ["Ru", "1c", 0.5, 0, 0.5092], ["Ru", "1d", 0.5, 0.5, 0.8724]], "relaxed_in": "r²SCAN", "starting_structure": "a calculated one from the Alexandria database"}, "ground_state": {"method": "r²SCAN", "program": "dft", "energy_above_hull_meV_per_atom": 90, "magnetic_order": "none"}, "notes_on_the_results": {"notes": ["The plasma frequency is 6.30 eV along a, 5.24 along c and 4.66 along b, with a root mean square of 5.44. On their own k-mesh, these sums have 0.86 states per eV and atom at the Fermi level.", "The resistivity times λ is 5.74 × 10⁻¹⁶ Ω m² along a, 8.79 along c and 10.6 along b, with a harmonic mean of 7.84.", "The remaining notes are on the crystal's structure and ground state.", "Another structure of this formula, one from the Materials Project in space group P6_3/mmc, lies 19 meV per atom below the crystal."]}, "run_times": {"this_property": ["r²SCAN single point with band energies, 3 runs (4 atoms, 840 k-points): from 19 s (bands at 236 k-points) to 29 s (bands at 320 k-points) on 4 vCPUs (Intel Xeon), summing to 75 s.", "BoltzTraP2, band interpolation and Boltzmann transport, 2 runs (4 atoms, 8 bands): 12 s (594 irreducible k-points) and 13 s (236 irreducible k-points) on 4 vCPUs (AMD EPYC).", "Together these used 6.7 vCPU-minutes."]}}